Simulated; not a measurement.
{"formula": "RbLaMgCl6", "space_group": "P-31c", "property": "spin–orbit splittings at the band edges", "method": {"name": "r²SCAN with spin–orbit coupling", "program": "dft", "known_error": "In our tests on 11 semiconductors with no atom heavier than tellurium, r²SCAN's split-off energies were typically 5% under the measured ones (in Carrier and Wei, arXiv:cond-mat/0403409), while its gaps are usually too narrow, and its spin splittings have had only one test against measurement (Sakano et al., arXiv:1205.3005)."}, "notes": ["The bands, and so the gap, were made self-consistent with spin–orbit coupling, with no atom moved.", "The crystal has an inversion, which with time reversal keeps every level twofold, so no band's spins are split.", "The remaining notes are on the crystal's structure and ground state.", "The gap of a halide in r²SCAN+rVV10 is typically 25 to 35% too narrow, by our tests."], "structure": {"cell": {"a": 6.974, "c": 13.577}, "sites": [["Rb", "2b", 0, 0, 0], ["La", "2c", "1/3", "2/3", 0.25], ["Mg", "2d", "2/3", "1/3", 0.25], ["Cl", "12i", 0.0301, 0.3882, 0.6408]], "relaxed_in": "r²SCAN+rVV10", "starting_structure": "a calculated one from the Alexandria database"}, "values": {"r²SCAN_gap_without_the_coupling_eV": 5.24, "r²SCAN_gap_with_the_coupling_eV": 5.13, "valence_top_at": "Γ", "conduction_bottom_at": "Γ", "valence_spin_splitting_meV": 0, "valence_spin_splitting_coefficient_α_eV_Å": 0, "conduction_spin_splitting_meV": 0, "conduction_spin_splitting_coefficient_α_eV_Å": 0}, "ground_state": {"method": "r²SCAN+rVV10", "program": "dft", "energy_above_hull_meV_per_atom": 83, "magnetic_order": "none"}, "notes_on_the_results": {"notes": ["Without the coupling, neither edge is a threefold level that lies clear of the other bands, so no split-off energy is given."]}, "run_times": {"this_property": ["r²SCAN single point, 2 runs (18 atoms): 17 s (32 k-points) and 19 s (75 k-points) on 4 vCPUs (Intel Xeon).", "r²SCAN single point with band energies, 2 runs (18 atoms, 32 k-points): 13 s (bands at 24 k-points) and 21 s (bands at 28 k-points) on 16 vCPUs (Intel Xeon).", "r²SCAN+SOC single point with band energies (18 atoms, 32 k-points, with a search for the band edges over many further k-points): 21 s on 16 vCPUs (Intel Xeon).", "Together these used 17 vCPU-minutes."]}}